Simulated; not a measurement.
{"formula": "AlSnO(BO3)", "space_group": "Pnma", "property": "spin–orbit splittings at the band edges", "method": {"name": "r²SCAN with spin–orbit coupling", "program": "dft", "known_error": "In our tests on 11 semiconductors with no atom heavier than tellurium, r²SCAN's split-off energies were typically 5% under the measured ones (in Carrier and Wei, arXiv:cond-mat/0403409), while its gaps are usually too narrow, and its spin splittings have had only one test against measurement (Sakano et al., arXiv:1205.3005)."}, "notes": ["The bands, and so the gap, were made self-consistent with spin–orbit coupling, with no atom moved.", "The crystal has an inversion, which with time reversal keeps every level twofold, so no band's spins are split.", "The remaining notes are on the crystal's structure and ground state.", "The gap in r²SCAN is typically 20 to 30% too narrow, by our tests."], "values": {"r²SCAN_gap_without_the_coupling_eV": 3.13, "r²SCAN_gap_with_the_coupling_eV": 3.11, "valence_top_at": "Γ", "conduction_bottom_at": "Γ", "valence_spin_splitting_meV": 0, "valence_spin_splitting_coefficient_α_eV_Å": 0, "conduction_spin_splitting_meV": 0, "conduction_spin_splitting_coefficient_α_eV_Å": 0}, "measured": ["Measured: band gap 3.73 eV (powder, UV/Vis diffuse reflectance)."], "structure": {"cell": {"a": 7.226, "b": 5.69, "c": 7.746}, "sites": [["Al", "4a", 0, 0, 0], ["Sn", "4c", 0.0933, 0.25, 0.3618], ["B", "4c", 0.2743, 0.25, 0.7646], ["O", "4c", 0.1572, 0.25, 0.9034], ["O", "4c", 0.4009, 0.25, 0.3808], ["O", "8d", 0.1637, 0.5419, 0.1928]], "relaxed_in": "r²SCAN", "starting_structure": "a guess, made by putting other elements into another crystal's structure, and relaxing or resizing it with learned potentials"}, "ground_state": {"method": "r²SCAN", "program": "dft", "energy_above_hull_meV_per_atom": 0, "magnetic_order": "none"}, "notes_on_the_results": {"notes": ["Without the coupling, neither edge is a threefold level that lies clear of the other bands, so no split-off energy is given."]}, "run_times": {"this_property": ["r²SCAN+SOC single point with band energies (28 atoms, 36 k-points, with a search for the band edges over many further k-points): 22 s on 16 vCPUs (AMD EPYC)."]}}